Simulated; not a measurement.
{"formula": "Bi3Ga5O12", "space_group": "Ia-3d", "property": "point defect", "of": {"defect": "Sn on Bi's site"}, "method": {"name": "r²SCAN supercell at one k-point, searched from several starting structures in PBEsol, relaxed in VASP, given its energies by single points in our DFT code, corrected for its size, and set against HSE06's band edges", "program": "VASP 6.6.1 for the supercells' structures, with our DFT code for their energies, our DFT code for the band edges and the permittivity, and pydefect 0.10.1 for the correction", "known_error": "Twenty donors' levels were 0.15 eV from measured ones on average, but the seven deeper than 0.1 eV were 0.4 off and the worst 1.4; formation energies were 0.5 eV off for Schottky and Frenkel pairs, nearly all in halides, and a like calculation of neutral oxygen vacancies was 0.8 eV off. All those tests but the oxygen vacancies' had VASP's energies for the supercells, and not our DFT code's. The cells weren't relaxed again in our DFT code, which would usually change the energies only slightly. A capture's relaxation and emission peak are more sensitive to that."}, "notes": ["Charges from +1 to −1 were calculated, in a supercell of 80 atoms whose images lie 10.9 Å apart. There, at one mean-value k-point, away from Γ, VASP relaxed nine defect structures with PBEsol, and then, with r²SCAN, the best at each charge that the defect held. A relaxation stops, often at its first step in the second functional, once it is predicted to gain under 4 meV more in the first or 8 meV in the second, and that gain is counted. One that runs out of steps may have up to 50 meV left. The size correction (after Kumagai and Oba) uses a static permittivity of 54.", "Only the nearest neighbours are listed, so longer bonds may be left out. In such a compound of Bi, HSE06's gap may be too wide as well as too narrow, and the levels' depths err with it. The edges' error also passes into the formation energies of charged states, and of those with a shallow or localised carrier.", "The remaining notes are on the crystal's structure and ground state.", "With spin–orbit coupling a gap in r²SCAN is usually too narrow, so it needn't be nearer the real one than the gap without."], "caution": "The crystal's structure or ground state is in some doubt; see the notes after the results.", "structure": {"cell": {"a": 12.534}, "sites": [["Bi", "24c", 0.125, 0, 0.25], ["Ga", "16a", 0, 0, 0], ["Ga", "24d", 0.375, 0, 0.25], ["O", "96h", 0.0311, 0.0514, 0.6478]], "relaxed_in": "r²SCAN", "starting_structure": "a calculated one from the Alexandria database"}, "values": {"host_band_gap_eV": 4.41, "stable_charges": [1, -1], "transition_levels": [{"charges": "+1/-1", "above_valence_band_eV": 2.37, "below_conduction_band_eV": 2.04}], "formation_energy_with_fermi_level_at_valence_band_top_eV": {"+1": -0.44, "0": 2.15, "-1": 4.29}, "formation_energy_with_fermi_level_in_mid_gap_eV": 1.76, "growth_for_these_energies": {"favours_the_defect": "most", "chemical_potentials_from_elements_at_0_K_eV": {"Sn": -1.5, "Bi": 0.0}, "in_equilibrium_with": ["the phases into which the crystal would decompose, in its place", "elemental Bi", "solid Bi₂O₃ from the Materials Project", "solid Bi₂Sn₂O₇ from OQMD"]}, "capture_of_a_carrier": {"charge_before": 0, "captures": "electron", "zero_phonon_line_eV": 2.27, "relaxation_energy_eV": null, "mean_phonon_energy_meV": null, "huang_rhys_factor": null, "classical_barrier_to_nonradiative_capture_eV": null, "emission_peak_if_radiative_eV": null, "emission_width_at_300_K_eV": null}}, "ground_state": {"method": "r²SCAN", "program": "our DFT code", "energy_above_hull_meV_per_atom": 25, "magnetic_order": "none"}, "notes_on_the_results": {"notes": ["Aligned by the mean electrostatic potential, HSE06's valence-band top lies 0.55 eV below r²SCAN's, and its conduction-band bottom 0.21 eV above r²SCAN's, whose gap is 3.65 eV with the supercell's settings. These values leave out spin–orbit coupling, which narrows the ground state's gap by 0.59 eV. Unless it is said below, a deep level stays put while those edges move, so its depth changes by that edge's shift.", "The formation energies and levels are from single points in our DFT code with r²SCAN, at the same k-point, on the structures that VASP relaxed: the perfect cell's and the defect's at charges of +1, 0 and −1. The elements' energies are our DFT code's too, as the chemical potentials are. The structures, the spins, the orbitals that decide which states count and the relaxation that follows a capture are VASP's. So are r²SCAN's own gap and band edges above, and the energy by which the perfect crystal traps a carrier, which therefore compares only roughly with the energies here.", "The level (+1/−1) takes more than one electron at once (negative U), and there the charge 0 lies 0.23 eV higher.", "At a charge of −1, it has 8 O at 2.49 to 2.62 Å, where Bi had 8 O at 2.43 to 2.54 Å. At a charge of +1, it has 8 O at 2.18 to 2.44 Å, where Bi had 8 O at 2.43 to 2.54 Å.", "These energies put the crystal 25 meV per atom above its competing phases of other formulas, which is within the functional's error, so it is taken as level with them, which narrows the chemical potentials' range or fixes them.", "At a charge of 0 the defect can capture an electron from the conduction-band bottom, which frees 2.27 eV. The energy that the atoms then give to phonons is too sensitive to the small forces that were left on the initial structure, so it isn't given, and nor is what follows from it. Any error in HSE06's gap passes into these energies. This capture is at the level (0/−1), 2.13 eV above the valence-band top and 2.27 eV below the conduction-band bottom. That isn't among the levels above, since the state at a charge of 0 misses being stable by 0.23 eV where it comes nearest. In that state, with one unpaired electron and 40% of the atoms' spin on one Sn, it has 8 O at 2.32 to 2.52 Å, where Bi had 8 O at 2.43 to 2.54 Å. The electron is taken from its band's edge, though by this method it first traps itself in this crystal, by 0.34 eV, which would lower the zero-phonon line by as much.", "O₂ is taken as no richer than at 1000 K and 1 bar, and all else is at 0 K. With the Fermi level less than 0.44 eV above the valence-band top, or less than 0.12 eV below the conduction-band bottom, its energy is below zero, so it would form until it had pushed the Fermi level back.", "The remaining notes are on the crystal's structure and ground state.", "The ground state's band edges weren't searched for again with spin–orbit coupling, so its gap with that may be too wide.", "Without spin–orbit coupling, a wide gap in r²SCAN of an oxide of Bi is typically within about 10% of the measured edge of absorption."]}, "run_times": {"this_property": ["Our DFT code, r²SCAN single point (80 atoms, 3×3×3 k-mesh): 11 s on 16 vCPUs (AMD EPYC).", "Our DFT code, HSE06 single point with band energies (80 atoms, 2×2×2 k-mesh, bands at 2 k-points): 6.7 min on 32 vCPUs (Intel Xeon).", "Our DFT code, r²SCAN single point with band energies (80 atoms, 3×3×3 k-mesh, bands at 4 k-points): 14 s on 16 vCPUs (AMD EPYC).", "Our DFT code, r²SCAN DFPT Γ-point phonons, permittivity and Born charges with their ground state (80 atoms, 3×3×3 k-mesh, further k-points of its own for the field's response): 8.0 min on 16 vCPUs (AMD EPYC).", "pydefect, finite-size charge corrections, 10 runs: 2 to 3 s each on 4 vCPUs (AMD EPYC), summing to 27 s.", "Our DFT code, r²SCAN single point, 4 runs (80 atoms, 1 k-point): from 23 s to 1.8 min (spin-polarised) on 4 vCPUs (Intel Xeon), summing to 5.0 min.", "Its runs, timed or not, include those on the perfect crystal, and any on an element, but not those behind its hull of competing phases."]}}